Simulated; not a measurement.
{"step": "Al(dmap)Cl* → AlCl* + dmap*", "abbreviations": {"dmap": "1-dimethylamino-2-propoxide, C5H12NO"}, "face": "θ-CuAl₂(001)", "about": "Part of a network of reactions for the thermal atomic layer deposition of CuAl2 on itself. The slab was cut from the crystal at rev-vdW-DF2's lattice (a = 6.044, c = 4.870 Å), and is 7.1 Å thick, with its lowest 55% of atoms held and Al outermost. In rev-vdW-DF2 it had the lowest surface energy of 29 endings of 9 low-index faces that aren't polar, each in its smallest cell, at chemical potentials midway between those of the film's equilibria with its two neighbouring solids. In rev-vdW-DF2's tests of this slab with Cl, CO and an adatom, a finer k-mesh than the energies' moved an energy of adsorption by up to 0.07 eV (5.8%), a wider cell (where the site was the same) by 0.02 eV (1.8%), and more held layers by 0.10 eV (8.0%), where the percentages are of those energies' mean size. The film is taken to be this form of the crystal, though it may grow in another, or be amorphous.", "method": "Plane-wave PAW DFT in our DFT code. rev-vdW-DF2 made the structures and vibrations, from starts that learned potentials proposed, and r²SCAN+rVV10, optB88-vdW and RPBE are single points on those structures. optB88-vdW is close kin to rev-vdW-DF2, so their agreement shows little, and RPBE has no dispersion, so it binds large fragments too weakly. A star marks what is adsorbed. Each fragment is alone in its cell on a clean face, where a film that grows is crowded and rough. Energies are electronic, with no zero-point energy unless they say so. The slab is Al64Cu24, with its lowest 48 atoms held, in a cell of 1.46 nm² by 27.5 Å, with a dipole correction. Its k-mesh is 3×3 for structures and 3×3 for energies, which are extrapolated from a Gaussian smearing of 0.2 eV. Each energy had a search for lower electronic states. rev-vdW-DF2's also tested for a magnet, and the other methods have spin only where it found one. Wavenumbers are with the slab held still, so by the reduced mass the stretch of a bond to one of its atoms is too low, by up to about half where that atom is much the lighter. Reactants and products are each at their lowest found, and apart, from runs that aren't among those timed here. Atoms count as bonded within 1.22 times the sum of their covalent radii plus 0.1 Å, and hollows of different stacking aren't told apart.", "search": "The learned potential PET-MAD began 32 scans, and refined the lowest, which it also tried at 24 other places. Another learned potential climbed from 32 copies of the lowest tops. DFT tried 2 of the lowest paths, and a lower one may exist. Moves between sites and conformers are taken to be faster than the step. One calculator jumped between all these structures, which is the likely cause of any warning on its trajectory's energy.", "known_errors": ["Against 15 barriers of small molecules on Ru, Rh, Ir and NiAl, derived from measurements (three are those of functionals that match molecular beams, one of them RPBE), the mean absolute error was 0.41 eV (46% of the mean size) in rev-vdW-DF2, 0.50 (55%) in r²SCAN+rVV10, 0.35 (39%) in optB88-vdW and 0.16 (18%) in RPBE. On average rev-vdW-DF2 put the 7 from the gas 0.56 eV (77%) too low, the 5 splittings on the surface 0.29 eV (31%) too low and the 3 recombinations 0.28 eV (22%) too high. In rev-vdW-DF2, 29 differences between them of over 0.2 eV (0.87 on average) were 58% off, and 86% had the right sign. So rev-vdW-DF2 missed our pass mark (0.2 eV and 25%, with differences under 50% off and 85% right in sign). RPBE met it. Trends between faces are barely tested. No measured case had a halogen, a precursor or a large ligand, or was on Mo or a silicide.", "In all 26 whole reactions that were checked against tabulated enthalpies (of metal halides, carbonyls and RuO₄), all four methods put the way from the gaseous precursor to the film too far uphill, by a mean 1.6 to 1.9 eV a molecule (47% to 57% of the mean size). Their spread doesn't show this error, and how it's shared among the steps is unknown.", "A random 162 steps were searched again on PET-MAD alone, about three times as hard and from another seed. In rev-vdW-DF2 its top was over 0.1 eV lower (about 14% of a typical barrier) in 24, and that much higher in 11. Only 10 of the lower ones were converged saddles that lead to the products, and those were at most 0.5 eV lower.", "As a test of the program alone, VASP made r²SCAN+rVV10 single points on the same structures for 1099 steps of smaller fragments without spin. Its barriers differed from our DFT code's by a mean 0.004 eV (0.6% of their mean size), and by at most 0.03."], "outcome": "The top is a saddle that was converged on DFT's forces, with a negative curvature along its mode. DFT relaxations from its two sides gave the structures before and after it. Those could stop at 0.05 eV/Å, so either may be a shelf and no true minimum. It's the highest point of a path of several stages, not all of which DFT followed.", "top_above_the_reactants_eV": {"rev-vdW-DF2": 1.11, "r²SCAN+rVV10": 1.16, "optB88-vdW": 1.16, "RPBE": 1.42, "range": "0.31 eV, 26% of their mean size (0.05 eV without RPBE)"}, "reaction_energy_eV": {"rev-vdW-DF2": 0.41, "r²SCAN+rVV10": 0.36, "optB88-vdW": 0.48, "RPBE": 0.66, "range": "0.30 eV, 63% of their mean size (0.12 eV without RPBE)", "signs": "agree"}, "rates": {"about": "By transition-state theory, at kT/h over the highest in free energy of the top and the two sides, with no tunnelling, diffusion or count of equivalent paths. Where two fragments meet, a constant is per site, and is to be multiplied by both coverages. The adsorbate's atoms vibrate harmonically on a rigid slab, with imaginary modes and those under 50 cm⁻¹ raised to that, which understates the entropy of what is loosely bound.", "°C": [200, 300, 400], "forward": {"rev-vdW-DF2_zero_point_change_to_the_top_eV": -0.05, "rev-vdW-DF2_prefactor_over_the_top_at_300_°C_per_s": "3.1e+12", "log10_rate_constant_per_s": {"rev-vdW-DF2": [1.1, 3.1, 4.6], "r²SCAN+rVV10": [0.7, 2.8, 4.2], "optB88-vdW": [0.6, 2.7, 4.2], "RPBE": [-2.2, 0.4, 2.2], "range": [3.3, 2.7, 2.4], "range_without_RPBE": [0.5, 0.4, 0.4]}}, "backward": {"rev-vdW-DF2_zero_point_change_to_the_top_eV": -0.02, "rev-vdW-DF2_prefactor_over_the_top_at_300_°C_per_s": "3.6e+12", "log10_rate_constant_per_s": {"rev-vdW-DF2": [5.3, 6.6, 7.5], "r²SCAN+rVV10": [4.3, 5.8, 6.8], "optB88-vdW": [5.5, 6.8, 7.6], "RPBE": [4.7, 6.0, 7.0], "range": [1.2, 1.0, 0.8], "range_without_RPBE": [1.2, 1.0, 0.8]}}}, "in_rev-vdW-DF2": {"apart": {"Al(dmap)Cl*": "Al to 3 Al; O to 1 Al", "AlCl*": "Al to 4 Al and 1 Cu; Cl to 1 Al", "dmap*": "O to 2 Al; N to 1 Al"}, "along_the_path": {"before": {"eV_against_the_top_on_the_structures_mesh": -0.43, "parting_Al1–O8_Å": 1.9, "bonded": "Al to 4 Al and 1 Cu; O to 1 Al; N to 1 Al; Cl to 1 Al"}, "top": {"eV_against_the_top_on_the_structures_mesh": 0.0, "parting_Al1–O8_Å": 2.71, "bonded": "Al to 3 Al and 1 Cu; O to 1 Al; N to 1 Al; Cl to 1 Al"}, "after": {"eV_against_the_top_on_the_structures_mesh": -0.5, "parting_Al1–O8_Å": 3.72, "bonded": "Al to 3 Al and 1 Cu; O to 2 Al; N to 1 Al; Cl to 1 Al"}}, "at_the_top": {"bonds_to_the_slab_Å": {"Al1–Cu(s)": [2.57], "Al1–Al(s)": [2.61, 2.63, 3.06], "O8–Al(s)": [1.77], "N12–Al(s)": [2.22], "Cl21–Al(s)": [2.44]}, "own_bonds_Å": {"C2–C6": 1.52, "C6–O8": 1.42, "C6–C9": 1.52, "C9–N12": 1.5, "N12–C13": 1.49, "N12–C17": 1.49, "Al1–Cl21": 2.36}, "bader_charge_e": -1.18, "bader_charges_e": {"Al1": 0.7, "C2": 0.02, "C6": 0.53, "O8": -1.4, "C9": 0.28, "N12": -1.09, "C13": 0.28, "C17": 0.28, "Cl21": -0.9}, "work_function_eV": {"clean": 4.06, "with_it": 3.32}, "d_band_centre_of_the_bonded_atoms_when_clean_eV": -3.8, "largest_move_of_a_slab_atom_Å": 0.75, "wavenumbers_cm-1": "81i 59 67 80 97 109 118 137 155 158 178 196 204 257 272 286 309 314 319 418 435 486 515 575 812 874 903 947 973 986 1054 1075 1083 1109 1152 1166 1208 1267 1280 1310 1352 1363 1381 1405 1420 1421 1429 1434 1439 1443 1446 2769 2911 2912 2918 2940 2978 2990 2995 3012 3017 3026 3026", "structure_Å": "Al1 0.00 0.00 1.59; C2 2.30 -2.77 3.58; H3 1.89 -1.88 4.07; H4 2.61 -3.49 4.35; H5 3.20 -2.46 3.02; C6 1.29 -3.40 2.64; H7 1.74 -4.34 2.23; O8 0.96 -2.53 1.57; C9 -0.02 -3.72 3.34; H10 0.15 -4.09 4.37; H11 -0.59 -2.78 3.41; N12 -0.87 -4.73 2.63; C13 -2.26 -4.58 3.14; H14 -2.67 -3.61 2.82; H15 -2.88 -5.39 2.74; H16 -2.26 -4.63 4.25; C17 -0.38 -6.08 2.99; H18 -0.40 -6.21 4.09; H19 0.65 -6.23 2.62; H20 -1.02 -6.85 2.53; Cl21 2.05 0.69 2.54; Cu(s) 0.49 -0.21 -0.93; Al(s) -1.75 -1.27 0.12; Al(s) -0.51 2.10 0.10; Al(s) 2.61 0.73 0.16; Al(s) 1.51 -2.30 -0.09; Al(s) -0.91 -4.58 0.42"}}, "run_times": ["a search for a fragment's poses with the learned potential PET-MAD (109 atoms): 496 s on 16 vCPUs (AMD EPYC).", "a search for a step's saddles with the learned potential PET-MAD (109 atoms): 2,727 s on 16 vCPUs (Intel Xeon).", "rev-vdW-DF2 search for a saddle and its ends in our DFT code, with the learned potential PET-MAD choosing the steps (109 atoms): 1,614 s on 16 vCPUs (AMD EPYC).", "rev-vdW-DF2 relaxation of a slab in our DFT code (88 atoms): 45 s on 16 vCPUs (AMD EPYC).", "rev-vdW-DF2 single point on a slab in our DFT code, with a search for lower electronic states, 3 runs (88 to 109 atoms): 40 to 545 s each on 16 vCPUs (AMD EPYC, Intel Xeon).", "r²SCAN+rVV10 single point on a slab in our DFT code, with a search for lower electronic states, 2 runs (88 to 109 atoms): 124 to 328 s each on 16 vCPUs (AMD EPYC, Intel Xeon).", "optB88-vdW single point on a slab in our DFT code, with a search for lower electronic states, 2 runs (88 to 109 atoms): 56 to 72 s each on 16 vCPUs (AMD EPYC).", "RPBE single point on a slab in our DFT code, with a search for lower electronic states, 2 runs (88 to 109 atoms): 32 to 64 s each on 16 vCPUs (AMD EPYC, Intel Xeon).", "searches for saddles and their ends with a learned potential, and not DFT (109 atoms): 33 s on one shared H100.", "rev-vdW-DF2 force constants of an adsorbate by finite differences in our DFT code, 4 runs (109 atoms): 1,043 to 3,343 s each on 16 vCPUs (AMD EPYC, Intel Xeon)."]}